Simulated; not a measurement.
{"formula": "BaS2O7", "space_group": "P-1", "property": "point defect", "of": {"defect": "Nd on Ba's site", "site_is_one_of": [["Ba", "1a", 0, 0, 0], ["Ba", "1h", 0.5, 0.5, 0.5]]}, "method": {"name": "r²SCAN supercell at one k-point, searched from several starting structures in PBEsol, corrected for its size, and set against HSE06's band edges, with the 4f electrons of Nd held in the core, as many as Nd³⁺ has", "program": "VASP 6.6.1, with our DFT code for the band edges and the permittivity, and pydefect 0.10.1 for the correction", "known_error": "This sort of defect wasn't checked systematically, but donors' levels deeper than 0.1 eV were 0.4 eV from measured ones on average, and anion vacancies' 0.6 eV; any level at which the 4f shell of Nd gains or loses an electron is missing, and so is any charge that needs one; formation energies were 0.5 eV off for Schottky and Frenkel pairs, nearly all in halides, and a like calculation of neutral oxygen vacancies was 0.8 eV off."}, "notes": ["Charges from +1 to −1 were calculated, in a supercell of 60 atoms whose images lie 10.8 Å apart. There, at one mean-value k-point, away from Γ, VASP relaxed nine defect structures with PBEsol, and then, with r²SCAN, the best at each charge that the defect held. A relaxation stops, often at its first step in the second functional, once it is predicted to gain under 4 meV more in the first or 8 meV in the second, and that gain is counted. One that runs out of steps may have up to 50 meV left. The size correction (after Kumagai and Oba) uses a static permittivity of 4.4 to 7.7 by axis.", "The remaining notes are on the crystal's structure and ground state.", "The gap in r²SCAN is typically 20 to 30% too narrow, by our tests."], "caution": "Some of these results are doubtful; see the notes after them.", "structure": {"cell": {"a": 5.202, "b": 8.038, "c": 10.257, "alpha": 99.65, "beta": 103.44, "gamma": 108.95}, "sites": [["Ba", "1a", 0, 0, 0], ["Ba", "1h", 0.5, 0.5, 0.5], ["S", "2i", -0.007, 0.6942, 0.2783], ["S", "2i", 0.1703, 0.6917, 0.7803], ["O", "2i", 0.0018, 0.8039, 0.18], ["O", "2i", 0.195, 0.2939, 0.6408], ["O", "2i", -0.1075, 0.7036, 0.7744], ["O", "2i", 0.1736, 0.5161, 0.8345], ["O", "2i", 0.2658, 0.6976, 0.3536], ["O", "2i", 0.2116, 0.6646, 0.6448], ["O", "2i", 0.3993, 0.8399, 0.8903]], "relaxed_in": "r²SCAN", "starting_structure": "a guess, made by putting other elements into another crystal's structure, and relaxing or resizing it with learned potentials"}, "values": {"stable_charges": null, "transition_levels": null, "formation_energy_with_fermi_level_at_valence_band_top_eV": null, "formation_energy_with_fermi_level_in_mid_gap_eV": null}, "ground_state": {"method": "r²SCAN", "program": "our DFT code", "energy_above_hull_meV_per_atom": 14, "magnetic_order": "none"}, "notes_on_the_results": {"notes": ["The band edges are HSE06's, by our DFT code, 7.0 eV apart. Aligned by the mean electrostatic potential, HSE06's valence-band top lies 0.87 eV below r²SCAN's, and its conduction-band bottom 0.26 eV above r²SCAN's, whose gap is 5.89 eV with the supercell's settings. Unless it is said below, a deep level stays put while those edges move, so its depth changes by that edge's shift.", "The defect's levels aren't settled, since at a charge of +1 and −1 the whole cell rearranged. Started from the same rearrangement, the perfect supercell gains nothing that matters in PBEsol, so the rearrangement is the defect's own, and reaches too far for this cell.", "These further numbers aren't settled. States at a charge of +1 and −1 aren't counted, since the whole cell rearranged. If they are counted, then by r²SCAN's own states, at +1 and −1, (+1/−1) lies 3.26 eV above the valence-band top. The formation energy in mid-gap is then 1.29 eV, under the conditions of growth that favour the defect most.", "The remaining notes are on the crystal's structure and ground state.", "The crystal's relaxation moved far from the starting structure."]}, "run_times": {"this_property": ["Our DFT code, r²SCAN single point (20 atoms, 30 k-points): 9 s on 4 vCPUs (AMD EPYC).", "Our DFT code, HSE06 single point with band energies (20 atoms, 18 k-points, bands at 3 k-points): 2.8 min on 16 vCPUs (Intel Xeon).", "Our DFT code, r²SCAN single point with band energies (20 atoms, 64 k-points, bands at 4 k-points): 19 s on 16 vCPUs (Intel Xeon).", "Our DFT code, r²SCAN DFPT Γ-point phonons, permittivity and Born charges with their ground state (20 atoms, 30 k-points, further k-points of its own for the field's response): 65 s on 16 vCPUs (AMD EPYC).", "pydefect, finite-size charge corrections, 13 runs: 2 to 3 s each on 4 vCPUs, summing to 32 s.", "Its runs, timed or not, include those on the perfect crystal, and any on an element, but not those behind its hull of competing phases."]}}